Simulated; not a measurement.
{"formula": "C4H16In2N2Sb2Se7", "space_group": "C2/c", "property": "point defect", "of": {"defect": "Se vacancy", "site": ["Se", "4e", 0, 0.9471, 0.25]}, "method": {"name": "r²SCAN+rVV10 supercell at one k-point, searched from several starting structures in PBEsol, corrected for its size, and set against HSE06's band edges", "program": "VASP 6.6.1, with our DFT code for the band edges and the permittivity, and pydefect 0.10.1 for the correction", "known_error": "Seven anion vacancies' levels were 0.6 eV from measured ones on average; formation energies were 0.5 eV off for Schottky and Frenkel pairs, nearly all in halides, and a like calculation of neutral oxygen vacancies was 0.8 eV off."}, "notes": ["The remaining notes are on the crystal's structure and ground state.", "The gap in r²SCAN+rVV10 is typically 20 to 30% too narrow, by our tests."], "caution": "Some of these results are doubtful; see the notes after them.", "structure": {"cell": {"a": 19.93, "b": 7.222, "c": 17.127, "beta": 123.77}, "sites": [["N", "8f", 0.1959, 0.0755, 0.3527], ["H", "8f", 0.1386, 0.0699, 0.3396], ["H", "8f", 0.1553, 0.1392, 0.2134], ["H", "8f", 0.1706, 0.3345, 0.286], ["H", "8f", 0.1777, 0.1733, 0.7802], ["H", "8f", 0.2225, 0.1972, 0.9038], ["H", "8f", 0.2346, 0.1257, 0.4197], ["H", "8f", 0.2186, 0.3896, 0.1369], ["H", "8f", 0.2555, 0.2147, 0.3005], ["In", "8f", 0.0453, 0.2656, 0.8925], ["Sb", "8f", 0.0345, 0.2378, 0.452], ["C", "8f", 0.1942, 0.2007, 0.2829], ["C", "8f", 0.2212, 0.1157, 0.8495], ["Se", "4e", 0, 0.9471, 0.25], ["Se", "8f", 0.0824, 0.3775, 0.6145], ["Se", "8f", 0.1263, 0.4328, 0.4193], ["Se", "8f", 0.1362, 0.037, 0.0282]], "relaxed_in": "r²SCAN+rVV10", "starting_structure": "a measured one from the Crystallography Open Database"}, "values": {"stable_charges": null, "transition_levels": null, "formation_energy_with_fermi_level_at_valence_band_top_eV": null, "formation_energy_with_fermi_level_in_mid_gap_eV": null}, "ground_state": {"method": "r²SCAN+rVV10", "program": "our DFT code", "energy_above_hull_meV_per_atom": 27, "magnetic_order": "none"}, "notes_on_the_results": {"notes": ["Charges from +2 to −2 were calculated, in a supercell of 132 atoms whose images lie 10.6 Å apart. There, at one mean-value k-point, away from Γ, VASP relaxed 17 defect structures with PBEsol, and then, with r²SCAN+rVV10, the best at each charge that the defect held. A relaxation stops, often at its first step in the second functional, once it is predicted to gain under 4 meV more in the first or 8 meV in the second, and that gain is counted. One that runs out of steps may have up to 50 meV left. The size correction (after Kumagai and Oba) uses a static permittivity of 7.0 to 10.3 by axis. Of two sites it is on the one that is lowest at a charge of 0, by 0.48 eV in PBEsol. Its other charges were started only there, and on another site its levels may differ. Of the four sites that Se has, only three were calculated.", "The band edges are HSE06's, by our DFT code, 3.0 eV apart. Aligned by the mean electrostatic potential, HSE06's valence-band top lies 0.25 eV below r²SCAN+rVV10's, and its conduction-band bottom 0.29 eV above r²SCAN+rVV10's, whose gap is 2.45 eV with the supercell's settings. These values leave out spin–orbit coupling, which narrows the ground state's gap by 0.04 eV. Unless it is said below, a deep level stays put while those edges move, so its depth changes by that edge's shift.", "The defect's levels aren't settled, since at a charge of +1 a run didn't finish or didn't settle, and at a charge of +2 and −2 the whole cell rearranged. Started from the same rearrangement, the perfect supercell gains nothing that matters in PBEsol, so the rearrangement is the defect's own, and reaches too far for this cell.", "The study goes on without counting those runs of the defect, so none of the numbers below is settled. That leaves no calculated state at a charge of +2, +1 and −2, though one there may be stable. It may lie far lower, so any formation energy below may be far too high, and any charge beyond those that were calculated is a guess. As the Fermi level rises through the gap, the defect's charge goes from 0 to −1. (0/−1) lies 2.70 eV above the valence-band top and 0.29 eV below the conduction-band bottom.", "At a charge of 0, its 2 nearest H (at first 2.46 Å away) move about 0.55 Å outwards, and its 2 nearest In (at first 2.59 Å away) move about 0.4 Å inwards. At a charge of −1, with one unpaired electron and 60% of the atoms' spin on two In and one Se, its 2 nearest H (at first 2.46 Å away) move about 0.5 Å outwards, and its 2 nearest In (at first 2.59 Å away) move by 0.3 to 0.6 Å inwards.", "Formation energy, not settled: 1.34 eV with the Fermi level in mid-gap (1.34 eV at the valence-band top and 1.05 eV at the conduction-band bottom), with a chemical potential, counted from the element at 0 K, of −0.12 eV for Se, in equilibrium with elemental C, solid CH₄ from the Materials Project, solid NH₃ from the Materials Project and solid (NH₄)₂Se₅ (structure by analogy). By these energies the crystal can't form from H₂ and N₂ at 1000 K and 1 bar (−0.71 eV for H and −1.03 eV for N), so, of the growths that its competing phases allow, the one that needs the least of those gases is taken, whether or not it is the best. These energies put the crystal 27 meV per atom above its competing phases of other formulas, which is within the functional's error, so it is taken as level with them, which narrows the chemical potentials' range or fixes them.", "At a charge of −1 the defect can capture a hole from the valence-band top, which frees 2.70 eV. Its luminescence isn't settled, since its levels aren't, so these numbers are only for information. The atoms then move, by 8.8 amu^½ Å in mass-weighted distance, and give 0.72 eV to phonons, so the emission peaks at 1.99 eV. Of that relaxation, 0.13 eV is the correction for the cell's size, mostly for the ions' polarisation beyond it. The motion and its forces are only those within the cell. By the forces that set off that motion, the phonons' mean energy is 21 meV, and so the Huang–Rhys factor is 35. That makes the band 0.29 eV wide at half its height in the cold, and 0.47 eV at 300 K. The two states' parabolas cross 1.4 eV up, which is the classical barrier to capture without light. Any error in HSE06's gap passes into these energies.", "At a charge of +1 at least one starting structure didn't settle, or rearranged the whole cell, and is left out. It didn't settle on every site, so a lower one may have been missed.", "These further numbers aren't settled. States at a charge of +2 and −2 aren't counted, since the whole cell rearranged. If they are counted, then by r²SCAN+rVV10's own states, at +2, 0, −1 and −2, (+2/0) lies 0.59 eV above the valence-band top, and (0/−2) lies 0.49 eV below the conduction-band bottom."]}, "run_times": {"this_property": ["Our DFT code, r²SCAN single point, 2 runs (66 atoms): 12 s (15 k-points) and 24 s (48 k-points) on 16 vCPUs (AMD EPYC).", "Our DFT code, r²SCAN single point with band energies, 4 runs (66 atoms): from 18 s (24 k-points, bands at 4 k-points) to 69 s (15 k-points, bands at 52 k-points) on 16 vCPUs (AMD EPYC), summing to 2.8 min.", "Our DFT code, HSE06 single point with band energies (66 atoms, 5 k-points, bands at 4 k-points): 6.7 min on 32 vCPUs (AMD EPYC).", "Our DFT code, r²SCAN DFPT Γ-point phonons, permittivity and Born charges with their ground state (66 atoms, 24 k-points, further k-points of its own for the field's response): 9.2 min on 16 vCPUs (AMD EPYC).", "Our DFT code, r²SCAN DFPT Γ-point phonons with their ground state (66 atoms, 72 k-points): 28 min on 16 vCPUs (AMD EPYC).", "pydefect, finite-size charge corrections, 19 runs: 2 to 7 s each on 4 vCPUs, summing to 70 s.", "Its runs, timed or not, include those on the perfect crystal, and any on an element, but not those behind its hull of competing phases."]}}